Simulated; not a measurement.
{"formula": "Nb3GeB", "space_group": "Cmcm", "property": "Bader charges", "method": {"name": "r²SCAN, with Bader's analysis of the density", "program": "our DFT code", "known_error": "In our tests on over 100 crystals, our DFT code's and VASP's mean charges of an element differed by 0.01 e in the median, and by about 0.3 e at most, in perchlorates, where our DFT code's match a calculation with all the electrons."}, "notes": ["Sites are numbered by element in the order of the structure's list, and are given only where an element's atoms differ by 0.05 e or more.", "A Bader charge is not an oxidation state: in a salt it's usually smaller, and in an alloy it also counts how the atoms share the space.", "Our own script averages the atoms' charges, and gives any maximum of the density on a bond between two like atoms of a non-metal or metalloid to those atoms.", "Electrons between the atoms, as in an electride, count as an atom's unless the density has a maximum there."], "structure": {"cell": {"a": 3.423, "b": 10.44, "c": 8.54}, "sites": [["Nb", "4c", 0, 0.053, 0.25], ["Nb", "8f", 0, 0.3628, 0.0567], ["Ge", "4c", 0, 0.7456, 0.25], ["B", "4a", 0, 0, 0]], "relaxed_in": "r²SCAN", "starting_structure": "a calculated one from the Open Quantum Materials Database"}, "values": {"mean_charges_e": {"Nb": 0.98, "Ge": -1.31, "B": -1.63}, "charges_of_unlike_sites_e": {"Nb1": 1.04, "Nb2": 0.95}, "mean_basin_volumes_Å3": {"Nb": 14.9, "Ge": 19.4, "B": 12.2}}, "ground_state": {"method": "r²SCAN", "program": "our DFT code", "energy_above_hull_meV_per_atom": 77, "magnetic_order": "none"}, "run_times": {"this_property": ["Our DFT code, r²SCAN single point with Bader charges (10 atoms, 576 k-points): 37 s on 4 vCPUs (AMD EPYC)."]}}